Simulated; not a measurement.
{"formula": "CsRbPtF6", "space_group": "P-31c", "property": "effective masses", "method": {"name": "r²SCAN without spin–orbit coupling or phonons, as the bare bands' conductivity masses, averaged over each edge's carriers at 300 K", "program": "The DFT code and BoltzTraP2 26.3.1"}, "notes": ["A carrier's mass is the harmonic mean over directions.", "The distance to the next band is the least at one k-point, among the states within 0.1 eV of the edge.", "A density-of-states mass gives the effective density of states at 300 K, and can lie under the conductivity mass where a band isn't parabolic.", "Spin–orbit coupling on its heavy atoms can change the masses markedly.", "Coordinates of k are in the reciprocal axes of the conventional cell.", "The remaining notes are on the crystal's structure and ground state.", "In our tests on compounds of Rh, Ir, Pd, Pt or Au with oxygen or a halogen, the gap in r²SCAN was typically 30 to 50% narrower than HSE06's, which may itself be too wide.", "With spin–orbit coupling a gap in r²SCAN is usually too narrow, so it needn't be nearer the real one than the gap without."], "caution": "Some of these results are doubtful; see the notes after them.", "structure": {"cell": {"a": 6.749, "c": 9.767}, "sites": [["Cs", "2b", 0, 0, 0], ["Rb", "2c", "1/3", "2/3", 0.25], ["Pt", "2d", "2/3", "1/3", 0.25], ["F", "12i", 0.0938, 0.428, 0.6384]], "relaxed_in": "r²SCAN", "starting_structure": "a calculated one from the Alexandria database"}, "values": {"electron_mass_mₑ": 17, "electron_masses_by_direction_mₑ": {"in the ab plane": 18, "along c": 14}, "electron_density_of_states_mass_mₑ": 20, "effective_density_of_conduction_states_at_300_K_per_cm3": 2.3e+21, "conduction_bottom_at": "near k = (0.67, −0.33, 0.2)", "distance_to_the_next_conduction_band_eV": 0.0, "hole_mass_mₑ": 32, "hole_masses_by_direction_mₑ": {"in the ab plane": 41, "along c": 22}, "hole_density_of_states_mass_mₑ": 24, "effective_density_of_valence_states_at_300_K_per_cm3": 2.9e+21, "valence_top_at": "Γ", "distance_to_the_next_valence_band_eV": 0.0}, "ground_state": {"method": "r²SCAN", "program": "dft", "energy_above_hull_meV_per_atom": 58, "magnetic_order": "none"}, "notes_on_the_results": {"notes": ["The conduction band comes within 0.02 eV of its bottom at Γ too.", "Two bands meet at the valence top, to within 5 meV.", "The interpolation failed our checks on a uniform k-mesh of 180 points, so these masses are from one of 384, with any finer points near the band edges."], "on_the_method": {"known_error": "We have no test on bands as narrow as its electrons' and holes', whose masses depend strongly on the functional, and whose real carriers often hop as small polarons."}}, "run_times": {"this_property": ["r²SCAN single point with band energies, 3 runs (18 atoms, 24 k-points): from 6 s (bands at 1 k-point) to 10 s (bands at 27 k-points) on 4 vCPUs (AMD EPYC), summing to 24 s.", "r²SCAN single point with band energies, 8 runs (18 atoms, 24 k-points): from 6 s (bands at 53 k-points) to 18 s (bands at 320 k-points) on 16 vCPUs (AMD EPYC), summing to 1.7 min.", "BoltzTraP2, band interpolation and Boltzmann transport, 2 runs (18 atoms, 10 bands): 3 s (44 irreducible k-points) and 40 s (780 irreducible k-points) on 4 vCPUs (AMD EPYC).", "Together these used 31 vCPU-minutes."]}}